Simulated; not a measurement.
{"formula": "C30H28Co2N6O10", "space_group": "P-1", "property": "surface energy and band edges", "of": {"face": "(1 0 0)", "termination": "H (out of CH2), with HO (out of C2H3O) at 0.98 Å, O at 1.75 Å, H (out of CoHO) at 2.29 Å, CoO (out of CoHO) at 2.57 Å, CH at 2.90 Å, H at 3.01 Å, CHNO at 3.29 Å, CN at 3.45 Å, CH at 3.67 Å, C2H2 (out of C2H3O) at 3.88 Å, C at 4.15 Å, C at 4.24 Å, CHNO at 4.42 Å, CH2 at 4.60 Å, CH (out of CH2) at 4.83 Å and 2 C at 5.17 Å beneath it as cut"}, "method": {"name": "r²SCAN+rVV10 on a slab, with HSE06 for the band edges that are marked so", "program": "dft", "known_error": "Magnets with a gap are untested, and on ten faces of other crystals ionisation energies were on average 0.8 eV too low in r²SCAN and 0.4 eV off in HSE06, and up to 1.7 and 1.1 too low."}, "notes": ["The slab was started in the crystal's magnetic order, and no other was tried at the face.", "The band edges are the crystal's own, and leave out the face's states in the gap.", "Layers, chains or molecules can stay where the learned potential left them, with forces under the limit, so the outer atoms' moves are unsure.", "The moments are sizes, for each element's outermost atoms, however deep those lie. Each is within a sphere whose radius is about 0.4 of its atom's shortest bond, so a change in that bond at the face changes the value by that alone.", "The cut isn't flat, but goes round some atoms.", "The cut breaks 1.7 N–Co (2.06 Å) bonds per nm², besides 5.2 H···O (1.82 to 2.13 Å) hydrogen bonds, for the two new faces together.", "The slab's atoms weren't shaken in DFT, so any distortion that orders the orbitals at the face may have been missed. In our tests with a U on six faces whose ions have a choice of orbitals, shaking lowered two surface energies, by 12 and 23%.", "The slab is bare and stoichiometric. A learned potential (PET-OMat) chose its cut and starting positions, from which r²SCAN+rVV10 relaxed it, with its middle held. A reconstruction may have been missed.", "The remaining notes are on the crystal's structure and ground state.", "Without a U, the gap in r²SCAN+rVV10 of a compound with moments on an open d shell can be several times too narrow.", "r²SCAN+rVV10 can choose the wrong magnetic order, or give one to a crystal that really has none."], "caution": "Some of these results are doubtful; see the notes after them.", "values": {"surface_energy_J_per_m2": 0.34, "ionisation_energy_eV": 4.71, "electron_affinity_eV": 2.85, "ionisation_energy_hse06_eV": 5.74, "electron_affinity_hse06_eV": 2.05, "gap_at_face_eV": 1.57, "empty_surface_states_below_conduction_bottom_eV": 0.29, "tensile_surface_stress_averaged_over_directions_N_per_m": 0.0, "outer_atoms_move_out_from_slab_middle_A": {"H": -0.41}, "moment_within_spheres_of_topmost_atoms_μB": {"Co": 2.44}, "their_moment_within_spheres_in_the_crystal_μB": {"Co": 2.54}}, "structure": {"cell": {"a": 6.49, "b": 10.105, "c": 12.09, "alpha": 108.7, "beta": 102.52, "gamma": 100.74}, "sites": [["N", "2i", 0.1379, 0.4656, 0.3458], ["N", "2i", 0.1712, 0.745, 0.0346], ["N", "2i", 0.3257, 0.6424, 0.5219], ["H", "2i", -0.0223, 0.168, 0.7819], ["H", "2i", 0.0794, 0.6762, 0.0634], ["H", "2i", 0.0969, 0.295, 0.4139], ["H", "2i", 0.1292, 0.8406, 0.0572], ["H", "2i", 0.2453, 0.6835, 0.3565], ["H", "2i", 0.2008, 0.9746, 0.5946], ["H", "2i", 0.2314, 0.2049, 0.1317], ["H", "2i", 0.2431, 0.1517, 0.4951], ["H", "2i", 0.3355, 0.5184, 0.6365], ["H", "2i", 0.3547, 0.8155, 0.6806], ["H", "2i", 0.3982, 0.3537, 0.147], ["H", "2i", 0.3628, 0.5559, 0.0957], ["H", "2i", 0.3951, 0.2182, 0.3377], ["H", "2i", 0.482, 0.986, 0.0912], ["Co", "2i", 0.032, 0.6428, 0.8368], ["C", "2i", 0.0762, 0.9422, 0.8348], ["C", "2i", 0.1527, 0.1857, 0.8175], ["C", "2i", 0.1667, 0.4089, 0.4351], ["C", "2i", 0.2081, 0.4411, 0.8347], ["C", "2i", 0.2358, 0.607, 0.4011], ["C", "2i", 0.2317, 0.077, 0.8433], ["C", "2i", 0.2838, 0.5174, 0.5452], ["C", "2i", 0.2985, 0.3183, 0.8405], ["C", "2i", 0.3315, 0.9848, 0.5525], ["C", "2i", 0.3552, 0.0845, 0.4962], ["C", "2i", 0.3967, 0.7695, 0.09], ["C", "2i", 0.446, 0.7879, 0.6143], ["C", "2i", 0.4567, 0.0987, 0.888], ["C", "2i", 0.4762, 0.8992, 0.5571], ["C", "2i", 0.4759, 0.6598, 0.1153], ["O", "2i", 0.0169, 0.4361, 0.8465], ["O", "2i", 0.1108, 0.0524, 0.1547], ["O", "2i", 0.1502, 0.8318, 0.8209], ["O", "2i", 0.2441, 0.2976, 0.119], ["O", "2i", 0.3161, 0.5521, 0.8241]], "relaxed_in": "r²SCAN+rVV10", "starting_structure": "a measured one from the Crystallography Open Database", "slab": {"atoms": 228, "thickness_A": 18.3, "surface_cell": {"a": 10.11, "b": 12.09, "gamma": 108.7}}}, "ground_state": {"method": "r²SCAN+rVV10", "program": "dft", "energy_above_hull_meV_per_atom": 167, "magnetic_order": "antiferromagnetic", "kind_of_order_is_decided_in_this_method": false}, "notes_on_the_results": {"notes": ["Relaxing moves H atoms by up to 1.9 Å, so the values are of a face that has rearranged, and may no longer end as it was cut.", "The remaining notes are on the crystal's structure and ground state.", "The magnetic order is undecided, since the lowest states are too close to rank with confidence."]}, "run_times": {"this_property": ["The learned potential PET-OMat, first guess at the structure, which DFT may not use (76 atoms): 27 s on 4 vCPUs (Intel Xeon).", "The learned potential PET-OMat, screening and relaxations of candidate slabs, 6 runs: from 9 s (at most 96 atoms) to 20 min (at most 200 atoms, 8 faces) on 16 vCPUs, summing to 45 min.", "r²SCAN+rVV10 relaxation in a fixed cell, 6 runs (spin-polarised, cell with vacuum): from 3.0 min (152 atoms, 6 k-points, 8 steps) to 9.8 min (228 atoms, 4 k-points, 18 steps) on 16 vCPUs, summing to 34 min.", "r²SCAN+rVV10 single point, 13 runs (spin-polarised): from 30 s (76 atoms, 4 k-points, cell with vacuum) to 3.4 min (228 atoms, 4 k-points, cell with vacuum) on 16 vCPUs (AMD EPYC), summing to 21 min.", "r²SCAN+rVV10 single point with band energies, 4 runs (spin-polarised): from 37 s (76 atoms, 12 k-points, bands at 1 k-point) to 7.2 min (228 atoms, 4 k-points, bands at 14 k-points, cell with vacuum) on 16 vCPUs (AMD EPYC), summing to 17 min.", "HSE06 single point with band energies (76 atoms, 12 k-points, bands at 3 k-points, spin-polarised): 2.0 min on 32 vCPUs (AMD EPYC).", "HSE06 single point, 3 runs (spin-polarised, cell with vacuum): from 2.4 min (76 atoms, 4 k-points) to 5.8 min (152 atoms, 2 k-points) on 16 vCPUs, summing to 14 min.", "Together these used 36 vCPU-hours.", "These runs were for 3 cuts of its faces together."]}}